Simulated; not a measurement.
{"formula": "GaAlN2", "space_group": "P3m1", "property": "point defect", "of": {"defect": "Ga vacancy"}, "method": {"name": "HSE06 supercell at one k-point, with the atoms held where r²SCAN left them after a search in PBEsol, and corrected for its size", "program": "VASP 6.6.1, with our DFT code for the band gap and the permittivities, and pydefect 0.10.1 for the correction", "known_error": "This sort of defect wasn't checked systematically, but donors' levels deeper than 0.1 eV were 0.3 eV from measured ones on average, and anion vacancies' 0.5 eV; it binds localised holes less deeply than our study in r²SCAN, by up to 2 eV in the widest gaps."}, "notes": ["Charges from +3 to −3 were calculated, in a supercell of 64 atoms whose images lie 9.8 Å apart. There, at one mean-value k-point, away from Γ, VASP relaxed 40 defect structures with PBEsol, and then, with r²SCAN, the best at each charge that the defect held. A relaxation stops, often at its first step in the second functional, once it is predicted to gain under 4 meV more in the first or 8 meV in the second, and that gain is counted. One that runs out of steps may have up to 50 meV left. The size correction (after Kumagai and Oba) uses a static permittivity of 8.6 to 9.7 by axis.", "At a charge of −1 or above, the vacancy's holes can bond the anions around it in many ways. So further starting structures brought those anions together, or moved one towards the empty site. The most promising new structures, if any, were also relaxed in r²SCAN, and count where it finds them clearly lower. A still lower one isn't ruled out.", "The remaining notes are on the crystal's structure and ground state.", "The gap in r²SCAN is typically 20 to 30% too narrow, by our tests."], "caution": "Some of these results are doubtful; see the notes after them.", "structure": {"cell": {"a": 3.143, "c": 5.093}, "sites": [["Ga", "1a", 0, 0, 0], ["Al", "1b", "1/3", "2/3", 0.498], ["N", "1a", 0, 0, 0.3851], ["N", "1b", "1/3", "2/3", 0.8698]], "relaxed_in": "r²SCAN", "starting_structure": "a calculated one from the Materials Project"}, "values": {"host_band_gap_eV": 4.21, "stable_charges": null, "transition_levels": [{"charges": "+3/0", "above_valence_band_eV": null, "below_conduction_band_eV": null}, {"charges": "0/-1", "above_valence_band_eV": 1.72, "below_conduction_band_eV": 2.49}, {"charges": "-1/-2", "above_valence_band_eV": 2.22, "below_conduction_band_eV": 1.99}, {"charges": "-2/-3", "above_valence_band_eV": 2.76, "below_conduction_band_eV": 1.45}]}, "ground_state": {"method": "r²SCAN", "program": "our DFT code", "energy_above_hull_meV_per_atom": 8, "magnetic_order": "none"}, "notes_on_the_results": {"notes": ["VASP then ran HSE06 on eight of the defect's structures and on the perfect cell, with the atoms held. Those are the states that were stable in r²SCAN or might become so, and the hybrid hasn't tested any other charge. The valence-band top is the perfect cell's highest level, moved by r²SCAN's step from its k-point to the true top, and the gap of 4.2 eV is HSE06's by our DFT code.", "The study in r²SCAN has these doubts. The closed shell at a charge of +1 came out unstable beside a stable open one, from whose structure it wasn't started. So a lower form or spin of it may have been missed, and its energy and levels aren't settled. The hybrid ran only on its structures, so a level beside a charge of +1 isn't settled here either.", "A hybrid can put a charge's structures and spins in another order than r²SCAN does, and tends to favour bonds between anions. So any other one that r²SCAN had relaxed was to be repeated too, if by r²SCAN's differences of energy it would come within 0.2 eV of being stable in HSE06, or within 0.8 eV where it has more such bonds than r²SCAN's choice. That added one run, at a charge of +1. For the charge of +1, a state with one more such bond lies 0.16 eV below the first one that HSE06 ran, and takes its place. r²SCAN had put it 0.07 eV above its own choice.", "As the Fermi level rises through the gap, the defect's charge seems to go from +3 to 0, then −1, then −2, then −3. (+3/0) isn't settled, and came out 0.96 eV above the valence-band top and 3.25 eV below the conduction-band bottom. It takes more than one electron at once (negative U), and there the charge +2 lies 0.12 eV higher and +1 lies 0.40 eV higher. (0/−1) lies 1.72 eV above the valence-band top and 2.49 eV below the conduction-band bottom. (−1/−2) lies 2.22 eV above the valence-band top and 1.99 eV below the conduction-band bottom. (−2/−3) lies 2.76 eV above the valence-band top and 1.45 eV below the conduction-band bottom.", "Counting from the valence-band top, the study from r²SCAN's energies, in the same gap, has (+3/0) at 0.76 eV; (0/−1) at 1.79 eV; (−1/−2) unsettled at 2.30 eV; (−2/−3) at 2.98 eV. That study's energy at a charge of −2 isn't plain r²SCAN's, whose self-interaction tends to spread a carrier. The trapped hole's energy is taken from its orbital, as calculated in the same structure without that carrier. Not all of that study's levels are settled.", "At a charge of −3, its 4 nearest N (at first 1.93 to 1.96 Å away) move about 0.15 Å outwards. At a charge of −2, with one unpaired electron and 70% of the atoms' spin on one N, its 4 nearest N (at first 1.93 to 1.96 Å away) move about 0.15 Å outwards. At a charge of −1, with two unpaired electrons and 81% of the atoms' spin on three N, its 4 nearest N (at first 1.93 to 1.96 Å away) move about 0.15 Å outwards. At a charge of 0, with three unpaired electrons and 82% of the atoms' spin on four N, its 4 nearest N (at first 1.93 to 1.96 Å away) move about 0.15 Å outwards. At a charge of +3, one N atom nearby moves 2.1 Å, into the empty site, and then has 3 N at 1.53 to 1.58 Å.", "With self-interaction taken out, the study in r²SCAN traps a hole 2.98 eV from the valence-band top, at a charge of −2. Methods can differ by half an eV or more on such a carrier, even on one structure.", "Each charge's spin was chosen at a k-point that splits degenerate levels, and in PBEsol unless another came close there, so a higher one may be the true one. At a charge of +3 it has in effect become N on Ga's site beside a vacancy of N. No barrier to that change was calculated, so a plain vacancy may persist, with other levels. Only the nearest neighbours are listed, so longer bonds may be left out.", "HSE06 often makes so wide a gap too narrow, by a few tenths of an eV or, in the widest, by over 2 eV, so levels may lie further from one edge or both than is given, and one just inside the true gap may be missed."]}, "run_times": {"this_property": ["Our DFT code, r²SCAN single point (4 atoms, 243 k-points): 3 s on 4 vCPUs (AMD EPYC 9R45).", "Our DFT code, HSE06 single point (4 atoms, 144 k-points): 5 s on 16 vCPUs (AMD EPYC).", "Our DFT code, r²SCAN single point with band energies (4 atoms, 450 k-points, bands at 4 k-points): 4 s on 4 vCPUs (AMD EPYC).", "Our DFT code, r²SCAN DFPT Γ-point phonons, permittivity and Born charges with their ground state (4 atoms, 243 k-points, further k-points of its own for the field's response): 25 s on 4 vCPUs (Intel Xeon Platinum 8259CL).", "pydefect, finite-size charge corrections, 58 runs: 2 to 3 s each on 4 vCPUs, summing to 2.2 min.", "Its runs, timed or not, include those on the perfect crystal, and the semilocal search for the defect's structures."]}}